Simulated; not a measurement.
{"formula": "C15H14BrNO", "space_group": "C2", "property": "relaxed structure and formation energy", "method": {"name": "r²SCAN+rVV10", "program": "dft", "known_error": "On molecular and organic crystals with hydrogen in our tests, none with a Hubbard U, it put 14 formation energies 0.1 eV per atom below their measured enthalpies, and made volumes 5% too small, on average. Its competing phases and elements may have used any of our builds. Put on one zero, their energies agreed within 0.13 meV per atom in nine of ten, but about one magnetic run in fifty ended in another state."}, "notes": ["The hull is built from a list of measured and predicted phases of these elements, in the same method. Most of those were relaxed by a learned potential and then loosely by DFT, which in a few left the potential's cell as it was.", "The formation energy leaves out zero-point energy, which matters with so much hydrogen.", "The cohesive energy is relative to free atoms, and not to free molecules.", "An organic compound can lie far above the hull and still keep, since its bonds change only over high barriers.", "The groups are judged by their atoms' distances, and leave out bonds to metals.", "A label such as C1 counts that element's sites, in the structure's order.", "The formation energy is relative to graphite, H₂ molecules, O₂ molecules, N₂ molecules and solid Br₂.", "Our list of phases has no other structure of this formula, so none was compared.", "In a crystal of molecules, the gap in r²SCAN+rVV10 was typically 35 to 45% narrower than by G₀W₀ in our tests."], "values": {"formation_energy_eV_per_atom": -0.074, "energy_above_hull_meV_per_atom": 219, "cohesive_energy_eV_per_atom": 5.0, "band_gap_eV": 2.95, "gap_is_direct": false, "least_direct_gap_eV": 2.98, "density_g_per_cm3": 1.59, "volume_Å3_per_atom": 9.93, "magnetic_order": "none", "covalent_groups_of_non_metals_per_formula_unit": {"C15H14BrNO": 1}, "dimensions_of_bonding": 0, "is_polar": true, "nearest_neighbours_Å": {"H–O": 1.03, "C–H": 1.08, "C–N": 1.28, "C–O": 1.33, "C–C": 1.38, "C–Br": 1.9}, "neighbours": {"C1": "1 H at 1.10 Å, 1 N at 1.46 Å and 2 C at 1.52 Å", "C2, C6, C7, C8, C11, C13, C14 and C15": "1 H at 1.08 to 1.09 Å and 2 C at 1.38 to 1.40 Å (C–C–C 120 to 121°)", "C3 and C10": "3 C at 1.39 to 1.52 Å", "C4": "1 H at 1.10 Å, 1 N at 1.28 Å and 1 C at 1.45 Å (N–C–C 120°)", "C5": "3 H at 1.09 Å and 1 C at 1.52 Å", "C9": "1 O at 1.33 Å and 2 C at 1.40 and 1.42 Å", "C12": "2 C at 1.38 and 1.39 Å (121° apart) and 1 Br at 1.90 Å", "H1, H3, H4, H5, H6, H7, H8, H9, H10, H11, H12, H13 and H14": "1 C at 1.08 to 1.10 Å", "H2": "1 O at 1.03 Å, facing 1 N at 1.58 Å (O–H···N 151°)", "O": "1 H at 1.03 Å and 1 C at 1.33 Å", "N": "2 C at 1.28 and 1.46 Å (120° apart)", "Br": "1 C at 1.90 Å"}, "lowest_mixture_of_other_formulas": [{"formula": "C", "share_of_atoms": 0.406}, {"formula": "CH4", "space_group": "I-43m", "share_of_atoms": 0.312, "formation_energy_eV_per_atom": -0.258, "structure_is_from": "the Materials Project"}, {"formula": "NH4Br", "space_group": "P-43m", "share_of_atoms": 0.188, "formation_energy_eV_per_atom": -0.6, "structure_is_from": "the Materials Project"}, {"formula": "H2O", "space_group": "R-3", "share_of_atoms": 0.094, "formation_energy_eV_per_atom": -1.067, "structure_is_from": "the Materials Project"}], "energy_above_that_mixture_meV_per_atom": 219}, "structure": {"cell": {"a": 20.922, "b": 5.643, "c": 14.128, "beta": 130.39}, "sites": [["C", "4c", 0.0517, 0, 0.2272], ["C", "4c", 0.0977, 0.8669, 0.4335], ["C", "4c", 0.0981, 0.8303, 0.3364], ["C", "4c", 0.0964, 0.9744, 0.9285], ["C", "4c", 0.1012, 0.0705, 0.187], ["C", "4c", 0.1351, 0.7036, 0.5301], ["C", "4c", 0.1375, 0.6285, 0.3381], ["C", "4c", 0.1745, 0.5036, 0.5314], ["C", "4c", 0.1688, 0.6348, 0.0748], ["C", "4c", 0.1727, 0.8567, 0.0316], ["C", "4c", 0.1761, 0.4676, 0.4355], ["C", "4c", 0.177, 0.3557, 0.8074], ["C", "4c", 0.1802, 0.1375, 0.7644], ["C", "4c", 0.2431, 0.5279, 0.1769], ["C", "4c", 0.2507, 0.9644, 0.0912], ["H", "4c", 0.0356, 0.1594, 0.2525], ["H", "4c", 0.0506, 0.6407, 0.9519], ["H", "4c", 0.0669, 0.0234, 0.4324], ["H", "4c", 0.067, 0.2024, 0.1131], ["H", "4c", 0.1022, 0.1451, 0.8978], ["H", "4c", 0.132, 0.7291, 0.603], ["H", "4c", 0.1117, 0.9164, 0.1521], ["H", "4c", 0.1374, 0.5957, 0.2622], ["H", "4c", 0.1227, 0.0549, 0.6849], ["H", "4c", 0.1621, 0.1435, 0.2652], ["H", "4c", 0.2036, 0.3758, 0.6063], ["H", "4c", 0.2075, 0.3128, 0.4374], ["H", "4c", 0.2394, 0.3594, 0.2098], ["H", "4c", 0.2533, 0.1338, 0.0576], ["O", "4c", 0.0956, 0.5285, 0.0214], ["N", "4c", 0.0248, 0.8807, 0.8769], ["Br", "4c", 0.0715, 0.5076, 0.7231]], "relaxed_in": "r²SCAN+rVV10", "before_relaxation": {"source": "a measured one from the Crystallography Open Database", "space_group": "C2", "cell": {"a": 20.955, "b": 5.795, "c": 14.611, "beta": 129.07}, "sites": [["C", "4c", 0.0494, 0, 0.2258], ["C", "4c", 0.085, 0.8818, 0.4202], ["C", "4c", 0.0915, 0.8426, 0.3323], ["C", "4c", 0.0935, 0.9626, 0.9279], ["C", "4c", 0.1028, 0.0684, 0.1937], ["C", "4c", 0.1192, 0.7363, 0.5129], ["C", "4c", 0.1339, 0.6473, 0.3433], ["C", "4c", 0.1609, 0.5423, 0.5222], ["C", "4c", 0.1626, 0.6315, 0.0688], ["C", "4c", 0.1675, 0.847, 0.0278], ["C", "4c", 0.1696, 0.5023, 0.4378], ["C", "4c", 0.1866, 0.3488, 0.8178], ["C", "4c", 0.1906, 0.1375, 0.7772], ["C", "4c", 0.2339, 0.5313, 0.1653], ["C", "4c", 0.2436, 0.9542, 0.0853], ["H", "4c", 0.0309, 0.1399, 0.2408], ["H", "4c", 0.0534, 0.6052, 0.9641], ["H", "4c", 0.0565, 0.0109, 0.415], ["H", "4c", 0.0712, 0.16, 0.1232], ["H", "4c", 0.0983, 0.1038, 0.9024], ["H", "4c", 0.1145, 0.7682, 0.5708], ["H", "4c", 0.1221, 0.9321, 0.1806], ["H", "4c", 0.1381, 0.6138, 0.2851], ["H", "4c", 0.143, 0.068, 0.7121], ["H", "4c", 0.1489, 0.1564, 0.2569], ["H", "4c", 0.1827, 0.4395, 0.5845], ["H", "4c", 0.1999, 0.3761, 0.445], ["H", "4c", 0.2311, 0.3893, 0.1923], ["H", "4c", 0.2473, 0.0953, 0.0585], ["O", "4c", 0.0909, 0.5251, 0.0179], ["N", "4c", 0.0233, 0.875, 0.8755], ["Br", "4c", 0.0832, 0.5052, 0.7369]]}}, "measured": ["The calculation began from the structure of COD 2210737 (Akitsu and Einaga, Acta Crystallographica E, 2006, doi:10.1107/S1600536806034891)."], "notes_on_the_results": {"notes": ["DFT reaches this structure both by itself and after a learned potential has taken the relaxation's first steps. No distortion of lower symmetry was looked for, except any that an order of spins or orbitals brings, so the crystal may be unstable against one.", "Its volume ends 8% smaller than in the measured structure from which it began. The calculation leaves out thermal and zero-point expansion.", "The strongest bonds, judged by their lengths, form separate C₁₅H₁₄ONBr groups, and the shortest contact between those is H–H at 2.18 Å. Between atoms other than H it is C–Br at 3.37 Å.", "No moments survive from a start with parallel spins.", "The band gap is indirect, from the zone-boundary point k = (1, 0, 0) to Γ. The least direct gap lies at a point near k = (0.59, 0, −0.43). Here k is in the reciprocal axes of the conventional cell."]}, "run_times": {"relaxation_and_ground_state": ["The learned potential PET-MAD, first guess at the structure, which DFT may not use (64 atoms): 41 s on 4 vCPUs (AMD EPYC).", "r²SCAN+rVV10 single point, 2 runs (64 atoms, 24 k-points, spin-polarised): 12 to 13 s each on 16 vCPUs (AMD EPYC).", "r²SCAN+rVV10 relaxation, 4 runs (64 atoms): from 9 s (24 k-points, 2 steps) to 39 s (81 k-points, 2 steps) on 16 vCPUs, summing to 1.7 min.", "r²SCAN+rVV10 single point with band energies, 3 runs (64 atoms, 24 k-points): from 9 s (bands at 10 k-points) to 48 s (bands at 60 k-points) on 16 vCPUs, summing to 70 s.", "Together these used 55 vCPU-minutes."]}}